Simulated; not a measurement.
{"formula": "Mn2Ga2S5", "space_group": "P-3m1", "property": "magnetic ground state among collinear orders", "method": {"name": "r²SCAN+rVV10", "program": "dft", "known_error": "On insulators without a U in our tests, it told rightly whether a magnet has a net moment or is an antiferromagnet in 124 of 135, missed measured ordered moments by 0.4 μB on average, and gave an order to 9 of 22 that really have none."}, "notes": ["The moments are spins alone, and a site's is that within a sphere whose radius is about 0.4 of its atom's shortest bond.", "Without a U, the gap in r²SCAN+rVV10 of a compound with moments on an open d shell can be several times too narrow."], "caution": "Some of these results are doubtful; see the notes after them.", "structure": {"cell": {"a": 3.671, "c": 15.216}, "sites": [["Mn", "2d", "1/3", "2/3", 0.0985], ["Ga", "2d", "1/3", "2/3", 0.6698], ["S", "1a", 0, 0, 0], ["S", "2d", "1/3", "2/3", 0.3958], ["S", "2d", "1/3", "2/3", 0.8136]], "relaxed_in": "r²SCAN+rVV10", "starting_structure": "a calculated one from the Materials Project"}, "values": {"magnetic_order": "antiferromagnetic", "kind_of_order_is_decided_in_this_method": true, "net_moment_μB_per_formula_unit": 0.0, "site_moments_μB": {"Mn": [4.26, -4.26]}, "list_of_orders": [{"order": "the ground state's order (spins opposed in 2/3 of the Mn–Mn pairs at 3.68 Å, 1/3 at 3.70 Å, all at 5.22 Å and 2/3 at 12.40 Å)", "energy_meV_per_magnetic_atom": -58}, {"order": "spins opposed in 2/3 of the Mn–Mn pairs at 3.68 Å, 1/3 at 3.70 Å, all at 5.22 Å and 1/3 at 12.40 Å", "energy_meV_per_magnetic_atom": -58}, {"order": "spins opposed in none of the Mn–Mn pairs at 3.68 Å, all at 3.70 Å, all at 5.22 Å and all at 12.40 Å", "energy_meV_per_magnetic_atom": -55}, {"order": "spins opposed in none of the Mn–Mn pairs at 3.68 Å, all at 3.70 Å, all at 5.22 Å and none at 12.40 Å", "energy_meV_per_magnetic_atom": -55}, {"order": "parallel spins", "energy_meV_per_magnetic_atom": 0}]}, "ground_state": {"method": "r²SCAN+rVV10", "program": "dft", "energy_above_hull_meV_per_atom": 14}, "notes_on_the_results": {"notes": ["By their coarse meshes of k-points, the list's energies can be several meV off.", "Spins are opposed in 5/9 of the Mn–Mn pairs at 3.67 Å and in all at 5.19 Å. The spins form alternating (101) layers, 3.1 Å apart. The pairs that S bridges at over 140° are Mn–S–Mn at 5.19 Å (180°), all opposed.", "This is the lowest state found from nine collinear starts. The list's distances and energies, per Mn, are from rougher runs with fewer k-points, on the structure relaxed from parallel spins. With the two compared states relaxed and with the full k-points, this state lies 61 meV per Mn below parallel spins. The list leaves out further states, from −39 up.", "In its magnetic order, a distortion shifts atoms by up to 0.03 Å, which is averaged out in the structure that is given. Before that averaging, Mn has 6 S at 2.50 to 2.62 Å."]}}